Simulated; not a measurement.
{"formula": "Zr6Mn7", "space_group": "C2/m", "property": "orbital make-up of the electronic states", "method": {"name": "r²SCAN, with Löwdin's projections of the states", "program": "our DFT code", "known_error": "In our tests on 61 crystals, our DFT code and VASP agreed within 0.05 eV on a centre and 1 point on a share nine times in ten, but another choice of orbitals often changes a share by 10 to 60% of itself, and typically moves a centre by 0.1 eV, or by 0.3 for an early metal's d and 0.7 for a metal's p."}, "notes": ["Our DFT code projects the states on free atoms' orbitals, made orthogonal by Löwdin's method, and our own script averages over energy, so counts and shares are approximate.", "A shell's centre is the mean energy of the middle 80% of its filled states, over all its element's atoms, and its marks are the means around their 10% and 90% points. Its count includes its share of the bonds, so a formally empty shell has one too.", "Energies are from the Fermi level, and states are counted down to −12 eV, or −17 for Zr 4d. A shell may have gaps between its marks, so its centre is a mean and needn't be a level. Weight in a distant band can pull a mark far out, and the centre too.", "Densities of states are of both spins, and are converged to about 5%, except beside narrow peaks and in dips. Those at the Fermi level are averaged over about 0.1 eV, so beside a steep edge they take in its tail.", "The rest of the states lies in shells that aren't named, such as most elements' outer s, or in no orbital, as between the atoms. Most metals' empty p shells aren't projected on, so their neighbours' counts and shares take in part of that weight.", "The remaining notes are on the crystal's structure and ground state.", "A non-collinear magnetic order, of which none was calculated, may be lower.", "r²SCAN can give a metal moments that are too large, or that the real one lacks, and can choose the wrong order.", "r²SCAN's large moments on Mn made several metals' volumes over 5% too large in our tests."], "caution": "The crystal's structure or ground state is in some doubt; see the notes after the results.", "values": {"filled_shells": {"Zr 4d": {"electrons_per_atom": 3.2, "centre_eV": -1.48, "lower_mark_eV": -3.6, "upper_mark_eV": -0.3}, "Mn 3d": {"electrons_per_atom": 5.6, "centre_eV": -2.77, "lower_mark_eV": -3.8, "upper_mark_eV": -0.9}}, "states_at_the_fermi_level_per_eV_per_atom": 0.95, "mean_states_per_eV_per_atom_in_ranges_from_the_fermi_level": {"−1.5 to 0 eV": 1.11, "−0.3 to 0 eV": 1.0, "0 to 0.3 eV": 0.82, "0 to 1.5 eV": 1.14}, "shares_at_the_fermi_level_percent": {"Zr 4d": 44, "Mn 3d": 36, "the rest": 19}, "states_at_the_fermi_level_per_eV_per_atom_of_its_element": {"Zr 4d": 0.91, "Mn 3d": 0.64}}, "structure": {"cell": {"a": 8.92, "b": 5.335, "c": 10.195, "beta": 105.7}, "sites": [["Zr", "4i", 0.1666, 0, 0.5022], ["Zr", "4i", 0.3495, 0, 0.0486], ["Zr", "4i", 0.4545, 0, 0.3558], ["Mn", "2a", 0, 0, 0], ["Mn", "4i", 0.0855, 0, 0.777], ["Mn", "8j", 0.1638, 0.2521, 0.2206]], "relaxed_in": "r²SCAN", "starting_structure": "a calculated one from the Alexandria database"}, "ground_state": {"method": "r²SCAN", "program": "our DFT code", "energy_above_hull_meV_per_atom": 36, "magnetic_order": "ferrimagnetic", "kind_of_order_is_decided_in_this_method": false}, "notes_on_the_results": {"notes": ["Within 1.5 eV of the Fermi level the density of states, per eV and atom and averaged over about 0.1 eV, is highest (1.66) at +1.25 eV. Within 1.5 eV of the Fermi level it is lowest (0.73) at +0.40 eV.", "The remaining notes are on the crystal's structure and ground state.", "The magnetic order is undecided, since the lowest states are too close to rank with confidence.", "Against the structure on which the magnetic orders were first compared, the lowest one's relaxation strains the crystal by up to 4.0% and shifts atoms by up to 0.09 Å.", "The starting and relaxed structures are both distorted forms of one more symmetric crystal, but about different axes of it. The given structure, and any values by direction, are those of one domain of that distortion. A mixture of domains, or warmth, could average the distortion out."]}, "run_times": {"this_property": ["Our DFT code, r²SCAN single point with density of states (13 atoms, 256 k-points, 1,575-point k-mesh for the density of states, spin-polarised): 4.3 min on 16 vCPUs (AMD EPYC)."]}}